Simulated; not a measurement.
{"formula": "Sc3Zr3MnTe2", "space_group": "P-62m", "property": "optical response and colour of a metal", "method": {"name": "r²SCAN", "program": "dft", "known_error": "In our tests on 21 metals, its reflectance near 633 nm missed the measured one by 4 percentage points in the median, but by 19 to 28 in copper, TiN and AuAl₂, and in an earlier test by 38 in VN."}, "notes": ["The spectrum is that of independent particles, without local fields or spin–orbit coupling. The free electrons' damping isn't calculated, but taken as 0.1 eV. The transitions between bands are smeared by 0.1 eV, and their lifetimes, which would smooth peaks and dips, are left out.", "A reflectance is a flat surface's at normal incidence, and the colour is that of its mirror reflection in daylight. They and ε are means over polarisations. The film is free-standing and has that mean ε, and the sunlight is AM1.5G. The sphere is far smaller than the wavelength, and a value for a range is a mean over photon energy.", "These are the figures of the magnetic order that is given, and can change much with that order. The plasma energy and colour can be far off if the moments are false.", "The lowest plasmon is taken as the first energy at which ε₁ rises through zero with an ε₂ under 2, or under 5 if that zero is sharp. The strongest peak of energy loss can lie far higher. Over 8 eV ε₁ often grazes zero, so the plasmon can be many eV wide, and another zero could have counted. Its energy hasn't been tested against measurement.", "The remaining notes are on the crystal's structure and ground state.", "r²SCAN can give a metal moments that are too large, or that the real one lacks, and can choose the wrong order."], "values": {"unscreened_plasma_energy_of_free_electrons_eV": 2.28, "least_unscreened_plasma_energy_over_polarisations_eV": 1.6, "polarisation_of_plasmon_and_onset": "along c", "lowest_plasmon_eV": 16.4, "interband_onset_eV": null, "reflectance_percent": {"450 nm": 44, "550 nm": 47, "633 nm": 50, "650 nm": 50}, "permittivity_at_633_nm": {"ε1": 1.2, "ε2": 17}, "interband_ε2": {"0.5 eV": 43, "0.75 eV": 36, "1 eV": 37, "1.25 eV": 27, "1.5 eV": 25, "2 eV": 16, "3 eV": 12, "5 eV": 9.0}, "colour_CIELAB": {"L*": 74, "a*": 2, "b*": 3, "C*": 4}, "sunlight_absorbed_by_an_opaque_piece_percent": 48, "daylight_through_a_10_nm_film_percent": 30, "width_of_hyperbolic_range_eV": 0.0, "absorption_of_a_small_sphere_in_water_um2_per_um3": {"400 to 700 nm": 16, "700 to 1350 nm": 5.2}, "mean_interband_ε2_from_800_to_2500_nm": 33}, "structure": {"cell": {"a": 7.732, "c": 3.878}, "sites": [["Sc", "3f", 0.3966, 0, 0], ["Zr", "3g", 0.7645, 0, 0.5], ["Mn", "1a", 0, 0, 0], ["Te", "2d", "1/3", "2/3", 0.5]], "relaxed_in": "r²SCAN", "starting_structure": "a calculated one from the Open Quantum Materials Database"}, "ground_state": {"method": "r²SCAN", "program": "dft", "energy_above_hull_meV_per_atom": 19, "magnetic_order": "ferromagnetic"}, "notes_on_the_results": {"notes": ["The free electrons' plasma energy is 2.28 eV (1.6 across c and 3.2 along c). The plasmon is given for light polarised along c, where the crystal conducts best. That polarisation's ε₁ first rises through zero at 0.60 eV, but with an ε₂ of 31 that is too damped to count as a plasmon. The lowest zero that is sharp, or has little loss, is the plasmon at 16.40 eV.", "For light polarised along c, the ε₂ of the transitions between bands is already over 1 at 0.3 eV, the lowest energy that is looked at, so no onset is given. A clear window, in which it stays under 1 just above the plasmon, is looked for only where the plasmon lies under 5 eV.", "At 633 nm, by axis, ε is 2.1 + 17i across c and −0.70 + 15i along c.", "The absorption of a small sphere of it in water has no strong, clear peak between 0.5 and 5 eV, but rises to 48 μm² per μm³ by 5 eV. The sphere's plasmon needs ε₁ near −3.5 and a small ε₂.", "From 2.83 eV to 3.42 eV, ε₁ is negative for one polarisation and positive for another, and that is the widest of several such stretches. But to count as hyperbolic it has to be larger in size than ε₂ in both, and no such range is 0.05 eV wide. Within that stretch it comes nearest at 3.28 eV, where ε is 3.7 + 12i across c and −1.7 + 9.6i along c."]}, "run_times": {"this_property": ["r²SCAN single point with independent-particle optics (9 atoms, 624 k-points, 154 bands, k·p interpolation between the k-points, spin-polarised): 5.1 min on 4 vCPUs (AMD EPYC)."]}}